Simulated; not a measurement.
{"formula": "ZrVI6", "space_group": "P-31m", "property": "refractive index and optical absorption", "method": {"name": "r²SCAN+U+rVV10 by independent particles, moved to HSE06's gap, without excitons, local fields, phonons or spin–orbit coupling", "program": "dft", "known_error": "We have no test on magnets, and in our tests on 54 other crystals with direct gaps over 1.2 eV, it missed the refractive index measured below the gap by 3% on average."}, "notes": ["In a magnet one shift for all transitions is crude, and those within an ion's own shell, which colour many such crystals, are missing. Local fields would lower the index and the absorption most for light polarised perpendicular to its chains. If p, d or f levels of I form a band edge, spin–orbit coupling mixes them, which can brighten a weak or forbidden transition, though not one that parity forbids.", "Spin–orbit coupling, which is left out, narrows the band gap by an estimated 0.07 eV, and may move the onsets by as much.", "HSE06 can hold up moments and open a false gap in a compound that is really a metal, as many with one d electron or a mixed valence are.", "The onsets share the error of HSE06's gap. In our tests on 44 magnetic insulators of 3d metals, HSE06 missed the measured gap, mostly an edge of absorption, by 0.7 eV on average, and was usually too wide.", "The remaining notes are on the crystal's structure and ground state.", "In our tests on five chlorides and bromides, the gap in r²SCAN with a U was up to 1.5 eV too narrow.", "r²SCAN+U+rVV10 can choose the wrong magnetic order, or give one to a crystal that really has none."], "values": {"refractive_index_at_long_wavelengths": 2.36, "electronic_permittivity": 5.57, "refractive_index_at_589_nm": 2.86, "refractive_index_at_589_nm_by_polarisation": {"across c": 2.5, "along c": 3.46}, "birefringence_at_long_wavelengths": 0.254, "birefringence_at_589_nm": 0.961, "abbe_number": null, "onset_of_direct_absorption_at_1_per_μm_eV": 2.21, "onset_above_band_gap_eV": 0.03, "onset_of_direct_absorption_at_10_per_μm_eV": 2.22, "direct_absorption_at_589_nm_per_μm": 0, "efficiency_of_an_ideal_solar_cell_0.5_μm_thick_by_direct_absorption_percent": 18.0}, "structure": {"cell": {"a": 7.186, "c": 6.756}, "sites": [["Zr", "1a", 0, 0, 0], ["V", "1b", 0, 0, 0.5], ["I", "6k", 0.32, 0, 0.2523]], "relaxed_in": "r²SCAN+U+rVV10 (U = 1 eV on V)", "starting_structure": "a calculated one from the Open Quantum Materials Database"}, "ground_state": {"method": "r²SCAN+U+rVV10", "program": "dft", "energy_above_hull_meV_per_atom": 3, "magnetic_order": "antiferromagnetic"}, "notes_on_the_results": {"notes": ["Every transition is moved up by 0.52 eV, which makes the least direct gap 2.21 eV, as in HSE06. The band gap in HSE06 is 2.18 eV, and without phonons nothing is absorbed between the two.", "The transition across r²SCAN+U+rVV10's least direct gap is weak: its Kane energy 2|p|²/m is 0.10 eV, as a mean over polarisations (0.15 across c and 0.00 along c). That is summed over the 2 transitions within about 0.03 eV of the lowest. The first transition at that point whose mean Kane energy is 1 eV or more lies 0.83 eV higher. But absorption is strong just above that gap, so the transition across the least direct gap doesn't describe the edge.", "The polarisations' onsets lie close together: their spread, from where one reaches 1 per μm to where all do, is 0.02 eV.", "Up to 9 eV, the mean ε₂, smoothed by 0.1 eV, has 5 peaks, of which the lowest in energy and the most prominent are 3.1 at 2.3 eV, 4.7 at 3.4 eV, 5.2 at 4.3 eV and 4.8 at 5.7 eV.", "The mean index rises by 0.0213 from 656 to 486 nm, for an Abbe number of 87.9, which doesn't count, since the crystal absorbs at or near those wavelengths.", "Sunlight (AM1.5G) offers 11.0 mA/cm² above the band gap of 2.18 eV, of which a film 500 nm thick on a mirror, with no reflection at its front, absorbs 10.4. With only the radiative loss of a perfect absorber with that gap, a film's efficiency would be 18.0%."]}, "run_times": {"this_property": ["HSE06 single point with band energies (16 atoms, 18 k-points, bands at 2 k-points, spin-polarised): 83 s on 32 vCPUs (Intel Xeon).", "r²SCAN+U+rVV10 single point with independent-particle optics (16 atoms, 75 k-points, 249 bands, k·p interpolation between the k-points, spin-polarised): 2.3 min on 16 vCPUs (Intel Xeon).", "r²SCAN+U+rVV10 single point with independent-particle optics (16 atoms, 75 k-points, 1 k-point for the optics, 54 empty bands, spin-polarised): 91 s on 16 vCPUs (Intel Xeon).", "Together these used 1.8 vCPU-hours."]}}